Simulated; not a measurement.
{"material": "amorphous Zn₀.₈Al₀.₂O₁.₁ on GaN", "family": "amorphous insulators on GaN and silicon carbide", "design": {"channel": "GaN", "host": "Zn", "guest": "Al", "share": 0.2, "nitrogen": 0}, "what": "one cell of amorphous Zn₀.₈Al₀.₂O₁.₁", "formula": "Al14Zn56O77", "method": "Quenched from the melt with the learned potential PET-MAD, which also gave the vibrations, and relaxed with its cell in r²SCAN (our DFT code). The gap with vibrations is from one snapshot, so its difference from the gap at rest is noisy. A gap is at Γ. It passes over one filled level for every 20 anions, and up to as many empty ones that are spread over fewer than ten atoms. The optical permittivity is from r²SCAN in VASP.", "check_against_measurements": {"summary": "Barriers for holes were compared with 18 photoemission values from three groups, mostly of simple oxides on GaN. A change of insulator within one group's values was 0.63 eV off, against 1.03 eV for predicting no change, but among the metal oxides alone it was hardly better than predicting no change. Barriers for electrons failed the same check (1.6 eV off, no better than no change), and oxynitrides, the interface's own dipole and the other properties are unchecked.", "properties": {"barrier for holes": {"bar": "missed, with an error in a change of 0.63 eV, where 0.5 was allowed and predicting no change gives 1.03", "least_change_taken_as_resolved": "0.65 eV"}}, "failed": {"barrier for electrons": "an error in a change of 1.63 eV, against a bar of 0.50 and 1.60 for predicting no change"}}, "known_limit": "Against 12 measured cases on GaN and SiC, ten of this method's conduction edges were within about 0.8 eV, as often high as low. MgO's was about 3 eV too low, and that of an oxide of Al and Ti 1.5 eV too high. So a change in the barrier for electrons between insulators was no better than predicting none.", "caveats": ["By our own rule, a cell is partly crystallised if its cations' strongest Bragg peak is over half a perfect crystal's. Glassy ones have 0.15 to 0.4 of it, and some lie between.", "The hybrid's gaps of these glasses can miss those of real films by about 2 eV either way. Silica's is 9.9 eV against a measured 8.9 (Afanas'ev and Stesmans, 2000), and MgO's barriers on GaN are 2.3 eV for holes and 0.1 for electrons, against a measured 1.2 and 2.8 (Supardan and colleagues, 2019)."], "quench_ps": 15.9, "partly_crystallised": false, "density_g_cm3": 4.571, "optical_permittivity_zz": 3.575, "gap_ev": {"r2scan": 1.836, "hse06": 3.048, "dielectric_dependent_pbe0": 4.063, "dielectric_dependent_pbe0_with_vibrations": 3.882}, "cations": {"Al": {"anions_around": 4.0, "median_bond_angstrom": 1.757}, "Zn": {"anions_around": 3.929, "median_bond_angstrom": 1.972}}, "largest_force_left_ev_angstrom": 0.021, "structure_from_learned_potential": {"lattice_angstrom": [[12.441, 0.0, 0.0], [0.0, 12.441, 0.0], [0.0, 0.0, 12.441]], "sites_fractional": [["O", 0.3042, 0.757, 0.3567], ["Zn", 0.5802, 0.6393, 0.3425], ["Al", 0.0089, 0.8466, 0.3535], ["Zn", 0.3568, 0.9411, 0.82], ["Al", 0.031, 0.6625, 0.6606], ["Al", 0.5656, 0.5835, 0.6196], ["O", 0.9838, 0.9155, 0.2357], ["O", 0.3007, 0.0635, 0.4995], ["Zn", 0.2048, 0.4439, 0.1793], ["O", 0.6927, 0.972, 0.3163], ["O", 0.3839, 0.3139, 0.4742], ["O", 0.7945, 0.2099, 0.7391], ["Al", 0.2255, 0.5605, 0.5717], ["Zn", 0.9219, 0.4845, 0.5197], ["O", 0.9834, 0.2084, 0.0541], ["Zn", 0.0197, 0.0427, 0.7367], ["O", 0.8403, 0.0398, 0.1165], ["O", 0.9443, 0.1991, 0.2876], ["O", 0.7111, 0.2142, 0.2163], ["O", 0.2894, 0.6211, 0.6855], ["Al", 0.0038, 0.545, 0.0515], ["O", 0.079, 0.9821, 0.6171], ["O", 0.2546, 0.4507, 0.8406], ["Zn", 0.5474, 0.466, 0.2037], ["Zn", 0.0299, 0.26, 0.9144], ["Zn", 0.4218, 0.758, 0.9501], ["Zn", 0.8139, 0.6509, 0.7084], ["O", 0.8296, 0.7419, 0.8461], ["Zn", 0.9123, 0.2922, 0.6882], ["Zn", 0.3976, 0.4061, 0.7591], ["O", 0.3135, 0.55, 0.4627], ["Zn", 0.3171, 0.6054, 0.3174], ["O", 0.7656, 0.8199, 0.093], ["O", 0.8684, 0.1, 0.4896], ["O", 0.899, 0.8664, 0.4428], ["O", 0.001, 0.7056, 0.3447], ["Zn", 0.652, 0.2479, 0.8174], ["Zn", 0.7904, 0.4486, 0.9529], ["O", 0.1579, 0.3091, 0.224], ["O", 0.2943, 0.0743, 0.8287], ["O", 0.1258, 0.6647, 0.5558], ["Al", 0.8287, 0.9292, 0.0315], ["Zn", 0.8111, 0.9912, 0.4058], ["O", 0.7198, 0.5766, 0.0162], ["Zn", 0.2264, 0.8676, 0.2759], ["Zn", 0.9415, 0.0615, 0.2314], ["Zn", 0.8812, 0.242, 0.4263], ["O", 0.5739, 0.7302, 0.9145], ["O", 0.4727, 0.3024, 0.8554], ["Zn", 0.4385, 0.8341, 0.33], ["O", 0.7659, 0.9795, 0.9154], ["O", 0.1283, 0.4792, 0.0359], ["O", 0.8089, 0.5817, 0.4841], ["Zn", 0.5997, 0.0276, 0.4389], ["Al", 0.5781, 0.0111, 0.697], ["Zn", 0.7227, 0.726, 0.9787], ["O", 0.3805, 0.7939, 0.7975], ["Zn", 0.7895, 0.0965, 0.6239], ["Al", 0.5383, 0.3905, 0.9413], ["Zn", 0.8836, 0.7085, 0.466], ["O", 0.7074, 0.1874, 0.9572], ["O", 0.3574, 0.95, 0.2327], ["O", 0.325, 0.4047, 0.0739], ["O", 0.483, 0.4742, 0.6536], ["O", 0.1585, 0.059, 0.0644], ["Zn", 0.2694, 0.1331, 0.9652], ["O", 0.1832, 0.267, 0.9635], ["O", 0.6674, 0.606, 0.7199], ["Zn", 0.2967, 0.2176, 0.5616], ["Zn", 0.4434, 0.0022, 0.1031], ["Zn", 0.2375, 0.6126, 0.8359], ["Zn", 0.4092, 0.1719, 0.7949], ["Zn", 0.6171, 0.5773, 0.8749], ["Al", 0.3662, 0.7378, 0.6691], ["Zn", 0.6562, 0.8573, 0.1954], ["O", 0.1643, 0.4388, 0.6026], ["O", 0.0315, 0.4812, 0.4014], ["O", 0.9409, 0.5481, 0.6711], ["Zn", 0.0142, 0.0486, 0.0034], ["Zn", 0.128, 0.2106, 0.1156], ["Zn", 0.0912, 0.361, 0.487], ["Zn", 0.7866, 0.8847, 0.7896], ["Zn", 0.2464, 0.9318, 0.0638], ["O", 0.9859, 0.1139, 0.8607], ["Zn", 0.8917, 0.2757, 0.1669], ["Zn", 0.3708, 0.0526, 0.3477], ["O", 0.6758, 0.5375, 0.2659], ["O", 0.5972, 0.9888, 0.0958], ["O", 0.4813, 0.5173, 0.9282], ["Al", 0.227, 0.4003, 0.9696], ["O", 0.1556, 0.2157, 0.4742], ["O", 0.0308, 0.3404, 0.7823], ["O", 0.5647, 0.1711, 0.3893], ["O", 0.9246, 0.7495, 0.6251], ["O", 0.6417, 0.8946, 0.7397], ["O", 0.6663, 0.399, 0.8758], ["Zn", 0.0029, 0.4952, 0.8034], ["O", 0.9498, 0.5414, 0.1834], ["O", 0.3966, 0.1407, 0.0523], ["Zn", 0.1824, 0.351, 0.7291], ["O", 0.4983, 0.7074, 0.633], ["Zn", 0.9457, 0.9032, 0.5906], ["Zn", 0.6869, 0.2797, 0.0774], ["O", 0.377, 0.9038, 0.992], ["Zn", 0.4311, 0.4571, 0.5068], ["O", 0.5471, 0.3567, 0.0802], ["Zn", 0.6235, 0.05, 0.9498], ["O", 0.3611, 0.1969, 0.2868], ["O", 0.1706, 0.5844, 0.235], ["O", 0.5636, 0.7711, 0.2776], ["Zn", 0.4003, 0.5519, 0.0563], ["O", 0.9426, 0.3303, 0.5454], ["O", 0.1318, 0.9009, 0.4034], ["O", 0.0347, 0.6845, 0.0354], ["O", 0.8067, 0.381, 0.0982], ["O", 0.5415, 0.3534, 0.3098], ["Al", 0.3791, 0.956, 0.5541], ["Zn", 0.1916, 0.6701, 0.0919], ["O", 0.8706, 0.9818, 0.7022], ["Al", 0.0356, 0.575, 0.2967], ["O", 0.5751, 0.5539, 0.4759], ["O", 0.7511, 0.3331, 0.4085], ["Zn", 0.2209, 0.243, 0.3403], ["O", 0.3139, 0.2711, 0.7028], ["Al", 0.6556, 0.2671, 0.3323], ["O", 0.4636, 0.948, 0.4383], ["O", 0.9632, 0.8971, 0.9878], ["O", 0.9321, 0.5043, 0.9373], ["O", 0.6462, 0.0558, 0.583], ["Al", 0.4561, 0.2601, 0.3704], ["O", 0.0791, 0.6571, 0.797], ["Zn", 0.7126, 0.4824, 0.4141], ["O", 0.1752, 0.8187, 0.1396], ["O", 0.5673, 0.1064, 0.805], ["Zn", 0.8281, 0.1234, 0.8757], ["Zn", 0.2064, 0.7791, 0.4825], ["Zn", 0.41, 0.2753, 0.1135], ["Zn", 0.1422, 0.0504, 0.4985], ["Zn", 0.019, 0.8236, 0.115], ["Zn", 0.975, 0.7346, 0.899], ["O", 0.3107, 0.8354, 0.5824], ["O", 0.2992, 0.654, 0.9805], ["O", 0.4261, 0.5662, 0.2101], ["Zn", 0.6999, 0.0669, 0.1861], ["Zn", 0.7862, 0.5297, 0.1583], ["O", 0.4413, 0.9896, 0.673], ["Zn", 0.5645, 0.7692, 0.7633]]}, "structure_after_r2scan": {"lattice_angstrom": [[12.498, 0.07, 0.295], [0.07, 12.618, -0.103], [0.295, -0.103, 12.15]], "sites_fractional": [["O", 0.3043, 0.7557, 0.3527], ["Zn", 0.5762, 0.6439, 0.339], ["Al", 0.9999, 0.8401, 0.3554], ["Zn", 0.3567, 0.9433, 0.8238], ["Al", 0.0291, 0.6592, 0.6585], ["Al", 0.5654, 0.5823, 0.6174], ["O", 0.9728, 0.9092, 0.2382], ["O", 0.2989, 0.0666, 0.5014], ["Zn", 0.1981, 0.4427, 0.1807], ["O", 0.6974, 0.9766, 0.3101], ["O", 0.3765, 0.3146, 0.463], ["O", 0.7954, 0.2054, 0.737], ["Al", 0.2283, 0.5624, 0.5717], ["Zn", 0.9123, 0.4818, 0.5198], ["O", 0.9865, 0.2237, 0.0595], ["Zn", 0.0146, 0.0395, 0.7426], ["O", 0.8544, 0.0389, 0.1064], ["O", 0.9605, 0.1958, 0.2784], ["O", 0.7251, 0.2123, 0.2162], ["O", 0.2926, 0.6276, 0.6808], ["Al", 0.0039, 0.5443, 0.0504], ["O", 0.081, 0.9831, 0.6173], ["O", 0.2617, 0.4558, 0.8381], ["Zn", 0.5492, 0.4637, 0.2037], ["Zn", 0.0337, 0.2643, 0.9165], ["Zn", 0.4138, 0.7611, 0.953], ["Zn", 0.8103, 0.6456, 0.7119], ["O", 0.827, 0.7401, 0.8461], ["Zn", 0.9134, 0.2902, 0.6932], ["Zn", 0.4049, 0.404, 0.7603], ["O", 0.3143, 0.5429, 0.4558], ["Zn", 0.3145, 0.6061, 0.3124], ["O", 0.7665, 0.8227, 0.0902], ["O", 0.8721, 0.102, 0.4783], ["O", 0.8881, 0.8637, 0.4495], ["O", 0.9906, 0.7019, 0.3474], ["Zn", 0.6511, 0.2394, 0.8162], ["Zn", 0.7914, 0.4489, 0.9509], ["O", 0.1797, 0.3075, 0.2368], ["O", 0.2932, 0.0748, 0.8312], ["O", 0.1289, 0.6626, 0.5525], ["Al", 0.8345, 0.9249, 0.0235], ["Zn", 0.8058, 0.987, 0.4113], ["O", 0.7153, 0.5781, 0.0138], ["Zn", 0.2198, 0.8603, 0.2765], ["Zn", 0.9383, 0.0541, 0.2385], ["Zn", 0.8935, 0.2443, 0.4246], ["O", 0.5675, 0.7285, 0.9202], ["O", 0.4878, 0.2961, 0.8464], ["Zn", 0.4316, 0.8381, 0.3214], ["O", 0.7668, 0.9759, 0.9133], ["O", 0.1258, 0.4744, 0.0366], ["O", 0.8008, 0.5814, 0.492], ["Zn", 0.5966, 0.0298, 0.4336], ["Al", 0.5822, 0.0011, 0.6929], ["Zn", 0.7165, 0.7268, 0.9801], ["O", 0.3802, 0.7977, 0.7972], ["Zn", 0.7946, 0.0938, 0.6204], ["Al", 0.542, 0.385, 0.9397], ["Zn", 0.8739, 0.7074, 0.4731], ["O", 0.7022, 0.1805, 0.9611], ["O", 0.344, 0.953, 0.2284], ["O", 0.322, 0.4015, 0.0705], ["O", 0.4856, 0.4715, 0.6472], ["O", 0.1455, 0.0665, 0.0808], ["Zn", 0.2515, 0.1381, 0.9719], ["O", 0.1871, 0.2717, 0.9371], ["O", 0.6631, 0.6041, 0.7201], ["Zn", 0.3029, 0.215, 0.569], ["Zn", 0.4405, 0.0094, 0.0957], ["Zn", 0.2382, 0.6127, 0.8341], ["Zn", 0.4107, 0.1691, 0.8087], ["Zn", 0.6152, 0.577, 0.8795], ["Al", 0.3684, 0.7425, 0.6655], ["Zn", 0.6561, 0.8629, 0.1979], ["O", 0.1652, 0.4456, 0.6117], ["O", 0.0303, 0.4803, 0.403], ["O", 0.9377, 0.5489, 0.671], ["Zn", 0.0059, 0.0592, 0.0134], ["Zn", 0.0968, 0.2091, 0.1644], ["Zn", 0.0927, 0.3697, 0.4961], ["Zn", 0.7864, 0.8792, 0.7838], ["Zn", 0.2422, 0.9445, 0.0752], ["O", 0.9823, 0.1173, 0.8674], ["Zn", 0.8778, 0.2744, 0.1676], ["Zn", 0.3645, 0.0562, 0.3418], ["O", 0.673, 0.5411, 0.2632], ["O", 0.594, 0.9933, 0.1001], ["O", 0.4823, 0.5076, 0.9215], ["Al", 0.2278, 0.3987, 0.9659], ["O", 0.1614, 0.2255, 0.4846], ["O", 0.0304, 0.3396, 0.7799], ["O", 0.5793, 0.1794, 0.402], ["O", 0.9273, 0.7492, 0.6271], ["O", 0.6428, 0.8853, 0.7361], ["O", 0.6737, 0.3906, 0.8787], ["Zn", 0.0065, 0.4935, 0.7985], ["O", 0.9464, 0.5399, 0.186], ["O", 0.3895, 0.1421, 0.0405], ["Zn", 0.1883, 0.3507, 0.7349], ["O", 0.5008, 0.7065, 0.63], ["Zn", 0.954, 0.8986, 0.59], ["Zn", 0.6832, 0.2823, 0.0772], ["O", 0.3724, 0.9078, 0.9931], ["Zn", 0.4338, 0.4585, 0.4994], ["O", 0.5408, 0.3514, 0.0818], ["Zn", 0.6226, 0.0437, 0.9474], ["O", 0.3841, 0.197, 0.2789], ["O", 0.1671, 0.5851, 0.2348], ["O", 0.5612, 0.7739, 0.2753], ["Zn", 0.3963, 0.5467, 0.0527], ["O", 0.9434, 0.3314, 0.547], ["O", 0.1209, 0.8883, 0.4041], ["O", 0.0337, 0.6814, 0.0356], ["O", 0.7974, 0.3835, 0.1006], ["O", 0.5568, 0.3557, 0.3164], ["Al", 0.3783, 0.9589, 0.5509], ["Zn", 0.1869, 0.6717, 0.092], ["O", 0.8716, 0.9816, 0.7012], ["Al", 0.0308, 0.5744, 0.2987], ["O", 0.5723, 0.5554, 0.4698], ["O", 0.767, 0.3408, 0.4025], ["Zn", 0.2529, 0.2688, 0.3586], ["O", 0.3223, 0.272, 0.708], ["Al", 0.6702, 0.2706, 0.3376], ["O", 0.4613, 0.9556, 0.4267], ["O", 0.9681, 0.8908, 0.9765], ["O", 0.932, 0.5038, 0.9379], ["O", 0.6583, 0.04, 0.5758], ["Al", 0.4706, 0.2591, 0.3687], ["O", 0.0782, 0.6521, 0.7947], ["Zn", 0.7123, 0.4867, 0.4086], ["O", 0.1719, 0.8209, 0.1353], ["O", 0.5704, 0.0948, 0.8051], ["Zn", 0.8254, 0.1197, 0.8756], ["Zn", 0.203, 0.7835, 0.4868], ["Zn", 0.3999, 0.2714, 0.1157], ["Zn", 0.1387, 0.0746, 0.5135], ["Zn", 0.0187, 0.8251, 0.1094], ["Zn", 0.973, 0.7347, 0.8984], ["O", 0.3135, 0.8384, 0.5786], ["O", 0.3002, 0.6516, 0.9804], ["O", 0.4285, 0.5622, 0.2062], ["Zn", 0.7049, 0.0687, 0.1761], ["Zn", 0.7874, 0.5335, 0.1552], ["O", 0.4469, 0.9874, 0.6666], ["Zn", 0.5635, 0.7639, 0.7648]]}, "run_times": ["r²SCAN and HSE06 on the channel's crystal in our DFT code (4 atoms): 11 s on 16 vCPUs (Intel Xeon).", "melt, quench and vibrations of the glass with PET-MAD, 6 runs (147 atoms): 2,968 to 3,508 s each on 4 vCPUs (AMD EPYC, Intel Xeon).", "r²SCAN relaxation of the glass in our DFT code, 6 runs (147 atoms): 330 to 1,006 s each on 16 vCPUs (Intel Xeon).", "levels of the glass in our DFT code, once with HSE06 and twice with dielectric-dependent PBE0, 6 runs (147 atoms): 983 to 1,627 s each on 16 vCPUs (Intel Xeon).", "melt and quench of the insulator on the channel with PET-MAD, 10 runs (324 atoms): 798 to 3,679 s each on 16 vCPUs (AMD EPYC, Intel Xeon).", "r²SCAN relaxation of the stack in our DFT code, 10 runs (414 atoms): 394 to 1,467 s each on 16 vCPUs (Intel Xeon)."]}